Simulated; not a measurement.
{"formula": "Hg3Te2Se", "space_group": "Imm2", "property": "surface energy and work function", "of": {"face": "(1 3 0)", "termination": "half a plane of Hg, with Te2Se at 1.60 Å beneath it as cut"}, "method": {"name": "r²SCAN+rVV10 on a slab", "program": "dft", "known_error": "In our r²SCAN tests, work functions were 0.2 eV too low on average and up to 0.7 (37 faces of 16 crystals), and five elements' mean surface energies within 21% of measurement; compounds' are untested."}, "notes": ["The surface stress is rough: in our test on one face of a metal, it went from 0.8 to 1.9 N/m with the mesh and the thickness.", "The cut leaves half of one plane on each side, and a face that ends in a whole plane can have very different values.", "The cut breaks 6.5 Hg–Te (2.81 to 2.83 Å) and 3.3 Hg–Se (2.66 to 2.70 Å) bonds per nm², for the two new faces together.", "The slab is bare and stoichiometric. A learned potential (PET-OMat) chose its cut and starting positions, from which r²SCAN+rVV10 relaxed it. A reconstruction may have been missed, and no other thickness was tried.", "The values leave out spin–orbit coupling."], "caution": "Some of these results are doubtful; see the notes after them.", "values": {"surface_energy_J_per_m2": 0.23, "work_function_eV": null, "tensile_surface_stress_averaged_over_directions_N_per_m": 0.4, "outer_atoms_move_out_from_slab_middle_A": {"Hg": -1.39}}, "structure": {"cell": {"a": 4.53, "b": 13.592, "c": 6.381}, "sites": [["Hg", "2a", 0, 0, 0], ["Hg", "4d", 0, 0.3414, 0.0251], ["Te", "4d", 0, 0.166, 0.2644], ["Se", "2b", 0, 0.5, 0.2698]], "relaxed_in": "r²SCAN+rVV10", "starting_structure": "a calculated one from the Alexandria database", "slab": {"atoms": 60, "thickness_A": 16.0, "surface_cell": {"a": 6.38, "b": 19.22, "gamma": 90.0}}}, "ground_state": {"method": "r²SCAN+rVV10", "program": "dft", "energy_above_hull_meV_per_atom": 14, "magnetic_order": "none"}, "notes_on_the_results": {"notes": ["The crystal has next to no gap, but the slab has one of 0.66 eV, and its Fermi level is taken at the middle of that. So its levels are unreliable, and aren't given as values.", "Relaxing moves Hg atoms by up to 1.5 Å, so the values are of a face that has rearranged, and may no longer end as it was cut.", "The atoms of so soft a crystal can stay where the learned potential left them, with forces under the limit, so the outer atoms' moves are unsure.", "The remaining notes are on the crystal's structure and ground state.", "The ground state's bands, in r²SCAN+rVV10, touch or overlap only slightly, and that functional can close a real gap."]}, "run_times": {"this_property": ["The learned potential PET-OMat, first guess at the structure, which DFT may not use (6 atoms): 12 s on 4 vCPUs (AMD EPYC).", "The learned potential PET-OMat, screening and relaxations of candidate slabs, 3 runs (at most 112 atoms): from 25 s (1 face) to 6.7 min (14 faces) on 16 vCPUs, summing to 8.4 min.", "r²SCAN+rVV10 relaxation in a fixed cell (12 atoms, 48 k-points, cell with vacuum, 8 steps): 2.2 min on 4 vCPUs (Intel Xeon 6975P-C).", "r²SCAN+rVV10 relaxation in a fixed cell, 4 runs (cell with vacuum): from 2.7 min (36 atoms, 20 k-points, 7 steps) to 6.8 min (60 atoms, 12 k-points, 15 steps) on 16 vCPUs (AMD EPYC), summing to 15 min.", "r²SCAN+rVV10 relaxation in a fixed cell (60 atoms, 12 k-points, cell with vacuum, 6 steps): 10 s on one H100 GPU.", "r²SCAN+rVV10 single point, 2 runs (12 atoms): 68 s (108 k-points, cell with vacuum) and 3.4 min (567 k-points) on 4 vCPUs.", "r²SCAN+rVV10 single point, 7 runs: from 27 s (6 atoms, 1,080 k-points) to 7.2 min (60 atoms, 27 k-points, cell with vacuum) on 16 vCPUs, summing to 20 min.", "r²SCAN+rVV10 single point with band energies (60 atoms, 27 k-points, bands at 10 k-points, cell with vacuum): 10 s on one H100 GPU.", "Together these used 12 vCPU-hours and 20 s of an H100.", "These runs were for 6 cuts of its faces together."]}}